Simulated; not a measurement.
{"formula": "Fe2C", "space_group": "Pnnm", "property": "relaxed structure and formation energy", "method": {"name": "r²SCAN", "program": "dft", "known_error": "On magnetic metals in our tests, it missed measured formation enthalpies by 0.08 eV per atom and volumes by 2% on average. Its competing phases and elements may have used any of our builds. Put on one zero, their energies agreed within 0.13 meV per atom in nine of ten, but about one magnetic run in fifty ended in another state."}, "notes": ["A learned potential took the relaxation's first steps, and DFT finished it. No distortion of lower symmetry was looked for, except any that an order of spins or orbitals brings, so the crystal may be unstable against one.", "The hull is built from a list of measured and predicted phases of these elements, in the same method. Most of those were relaxed by a learned potential and then loosely by DFT, which in a few left the potential's cell as it was.", "In our tests the cohesive energies of 22 transition metals missed by 0.4 eV per atom on average, and a compound carries its elements' errors in proportion.", "The states at the Fermi level are averaged over about 0.1 eV.", "r²SCAN puts the magnetic metals Cr, Fe and Co too low in energy beside many of their compounds, so one that has been made can seem unstable, most of all where that element is among its competing phases. In our tests, the formation energies of CoSb, Co₂P, Zr₂Co, HfCo₂, FeGe, FeSi and Cr₃Si lay about 0.1 to 0.2 eV per atom above measured ones, but those of Pt's alloys with Cr or Fe (CrPt₃, FePt, FePt₃ and Fe₃Pt) lay about as far below.", "r²SCAN can give a metal moments that are too large, or that the real one lacks, and can choose the wrong order."], "caution": "Some of these results are doubtful; see the notes after them.", "values": {"formation_energy_eV_per_atom": 0.199, "energy_above_hull_meV_per_atom": 199, "cohesive_energy_eV_per_atom": 5.45, "band_gap_eV": 0.0, "states_at_fermi_level_per_eV_per_atom": 0.53, "unenhanced_sommerfeld_coefficient_mJ_per_K2_per_mol_of_atoms": 1.24, "density_g_per_cm3": 7.24, "volume_Å3_per_atom": 9.46, "magnetic_order": "ferromagnetic", "kind_of_order_is_decided_in_this_method": false, "net_moment_μB_per_formula_unit": 3.84, "dimensions_of_bonding": 3, "is_polar": false, "nearest_neighbours_Å": {"Fe–C": 1.91}, "neighbours": {"Fe": "3 C (2 at 1.91 and 1 at 1.95 Å) and 12 Fe at 2.59 to 2.80 Å", "C": "6 Fe (4 at 1.91 and 2 at 1.95 Å) [CFe₆ octahedron, angles 86 to 94°]"}, "lowest_mixture_of_other_formulas": [{"formula": "Fe", "share_of_atoms": 0.667}, {"formula": "C", "share_of_atoms": 0.333}], "energy_above_that_mixture_meV_per_atom": 199}, "measured": ["Measured on Fe2C (phase not stated): density 7.185 g/cm³ (X-ray).", "Measured on Fe2C (phase not stated): formation enthalpy 4.93 kcal/mol (298 K).", "Measured on Fe2C (phase not stated): formation enthalpy 20.6 kJ/mol (298 K).", "Measured on Fe2C (phase not stated): formation enthalpy 0.0712 eV/atom (298 K).", "Measured on Fe2C (ε): saturation moment per atom 1.15 μB."], "structure": {"cell": {"a": 4.215, "b": 4.815, "c": 2.798}, "sites": [["Fe", "4g", 0.2492, 0.3419, 0], ["C", "2a", 0, 0, 0]], "relaxed_in": "r²SCAN", "before_relaxation": {"source": "a calculated one from the Materials Project", "space_group": "Pnnm", "cell": {"a": 4.282, "b": 4.714, "c": 2.824}, "sites": [["Fe", "4g", 0.2505, 0.3436, 0], ["C", "2a", 0, 0, 0]]}}, "notes_on_the_results": {"notes": ["Through its 3 C, Fe shares an edge with 1 Fe, and corners with 13 Fe (Fe–C–Fe 88 to 180°).", "The formation energy is relative to ferromagnetic bcc Fe and graphite.", "Learned potentials relaxed some other structures of this formula and put them higher, and DFT didn't calculate them. The nearest is in space group Pnma, and is estimated to lie about 115 meV per atom higher.", "The relaxed crystal is itself among the listed phases, one from the Materials Project, and the Materials Project or the COD lists a sample in its space group.", "The magnetic order is undecided, since the lowest states are too close to rank with confidence."]}, "run_times": {"relaxation_and_ground_state": ["r²SCAN single point, 19 runs: from 7 s (6 atoms, 756 k-points, light settings) to 52 s (12 atoms, 384 k-points, spin-polarised, light settings) on 4 vCPUs (AMD EPYC), summing to 5.4 min.", "r²SCAN single point, 14 runs (spin-polarised): from 4 s (12 atoms, 72 k-points) to 48 s (12 atoms, 864 k-points) on 16 vCPUs (AMD EPYC), summing to 2.7 min.", "r²SCAN relaxation, 7 runs (spin-polarised): from 9 s (6 atoms, 648 k-points, 6 steps) to 22 s (12 atoms, 350 k-points, 8 steps) on 16 vCPUs (AMD EPYC), summing to 1.9 min.", "r²SCAN single point with band energies (6 atoms, 1,728 k-points, bands at 584 k-points, spin-polarised): 15 s on 16 vCPUs (AMD EPYC).", "Together these used 99 vCPU-minutes."]}}